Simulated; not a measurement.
{"formula": "GaP", "crystal": "GaP", "space_group": "F-43m", "property": "how much a point defect lowers the lattice thermal conductivity", "of": {"defect": "Sb on Ga's site", "site": "4a (0, 0, 0)", "charge": 0, "unpaired_electrons": 0, "guest's_distance_from_that_site_in_r²SCAN_Å": 0.0, "masses_amu": {"Sb": 121.8, "Ga": 69.7}, "1e20_per_cm3_as_percent_of_the_atoms": 0.2}, "series": ["Defects on Ga's site in GaP, at a charge of 0, as scatterers of heat", "Sb on Ga's site in GaP, at each charge, as a scatterer of heat", "Sb on Ga's site in different crystals, at a charge of 0, as a scatterer of heat"], "method": {"programs": "VASP 6.6.1 for the forces, phono3py 4.13 for three-phonon scattering and the Boltzmann equation, FourPhonon 1.3 for four-phonon scattering, and our own scripts for the sum over the three lowest branches, isotope scattering (by Tamura's formula), relaxations, force constants and T-matrix", "steps": ["The defect's spin and starting structure were taken from a separate search of ours in VASP, among several structures. By that search's energies in r²SCAN, set against HSE06's band edges, this is its stable charge for Fermi levels from 1.36 to 2.14 eV above the valence-band top, in a gap of 2.26 eV.", "It was relaxed in r²SCAN in supercells of 64 and 216 sites, and from r²SCAN's structure in HSE06 and in PBEsol in 64, each at that method's own lattice constants. Since one k-point can distort a defect in the small supercell, r²SCAN relaxed it there with 4 symmetric ones, and the force that one alone then leaves was taken out of the other two methods' first relaxations. Its distances and stretching constants are given for the large supercell in r²SCAN, and for the small one in the other two.", "In each of those, force constants were calculated for the guest and its first neighbours, and for any far-moved or spin-bearing atoms and their neighbours, by moves of ±0.02 Å, with symmetry used for equivalent atoms. In r²SCAN's small supercell that was done for the nearest 17 atoms, out to about the second neighbours, and every method takes the outer ones' part from there. HSE06 and PBEsol take the change from the small supercell to the large one from r²SCAN. Further out, to about 11 Å, the change in the force constants comes from the defect's strain and the pure crystal's third-order constants.", "Each phonon's rate of scattering is the T-matrix's, which holds to all orders for one defect in an endless crystal (after Mingo and others, 2010). It's averaged over the defect's orientations, multiplied by the concentration, and added to the phonon's other rates. A rate that is given for a frequency is a weighted mean over the phonons within about 12% of it, each scaled to it as the fourth power (or within about 20% and as the square, for the pure crystal's). So near a sharp resonance it can be far from the rate at that very frequency. Mass and bonds interfere, so their separate parts don't add up to the whole. A resonance here is a frequency at which one scattering channel's phase shift rises through an odd multiple of π/2, where that channel scatters as strongly as it can. It may be sharp or very broad, and is counted only if the shift goes on by at least 0.1π before it falls back. The shifts are found with the crystal's spectrum smoothed over about 0.2% of its highest frequency, so a resonance that needs a sharper feature of that spectrum, such as a flat band's edge, isn't counted. In 200 tests on coarser grids of frequencies and wavevectors, 96% gave the same result within 3%. In the others the lowest resonance moved by up to 60%, or was found on only one grid.", "The pure crystal was relaxed in each method, at 0 K and with no thermal expansion. HSE06's was relaxed in r²SCAN with the hybrid's change in the forces and stress added, as found in a supercell of 64 atoms.", "Its harmonic force constants come from moving each atom by ±0.02 Å, in r²SCAN in a supercell of 216 atoms. HSE06's and PBEsol's are those, plus the method's own difference from r²SCAN in 64 atoms. Each supercell has one k-point, away from Γ, and a cutoff of 420 eV. The host's Ga has its d shell in the PAW core. The dipoles' long-range part has VASP's Born charges in PBEsol, and the electronic permittivity in r²SCAN from our DFT code. It's multiplied by 1.02 in HSE06 and 0.89 in PBEsol, as fitted to their distant force constants.", "Its third- and fourth-order constants were fitted to the forces in small, randomly shaken supercells, in r²SCAN and in PBEsol. HSE06 has no fit of its own. It takes r²SCAN's, with the third order multiplied by 1.01, the ratio of the two methods' cubic forces in one shaken supercell.", "The conductivity is the lattice's alone, with three-phonon, four-phonon and natural isotope scattering, and is a mean over directions unless one is named. Relaxation times were summed over a mesh of 29,791 wavevectors, except in the three lowest branches, which our own script summed over 6,000 distinct ones that crowd towards Γ. There the three- and four-phonon rates are interpolated, with the three-phonon ones near Γ calculated on meshes two and four times as fine. For longer waves than were calculated, both are taken to fall as the square of the frequency. What the full solution of the Boltzmann equation adds to the relaxation times' result was taken from a mesh of 9,261 wavevectors, and the tunnelling between branches was added."], "known_error": "This method missed our pass mark against measurements at 300 K. For 11 impurities that give few free carriers, r²SCAN's added thermal resistivity is typically off by a factor of 1.6, either way, where the mark was 1.5. The worst three are off by 2.5 to 3, and the conductivity itself typically by 22%. Of 21 pairs of their samples that differ clearly, 15 are in the right order. A twelfth impurity gave no result. The change in the force constants is cut off beyond the nearest atoms, in every method alike. Against r²SCAN's own forces for a frozen sound wave, on ten dopants, that put the bonds' part of the scattering off by about 10% in the middle of the acoustic band, and by a typical factor of 1.5 (2.7 at worst) at the lowest frequencies tested, either way. Against published calculations of 12 defects, r²SCAN's added resistivity is within 40% for nine. For three shallow dopants it's about two to four times smaller than theirs, which we haven't explained."}, "results": {"r²SCAN": {"mean_conductivity_at_300_K_W_per_m_K": {"pure": 103, "1e17 per cm³": 101, "1e18 per cm³": 91.9, "1e19 per cm³": 56.2, "1e20 per cm³": 20.8, "1e21 per cm³": 5.74}, "defects_per_cm3_that_lower_it_by": {"a tenth": 9.3e+17, "half": 1.3e+19}, "with_1e20_defects_per_cm3": {"fall_at_300_K_percent": 80, "added_thermal_resistivity_at_300_K_m_K_per_kW": 38, "conductivity_at_300_K_with_part_of_the_scattering_W_per_m_K": {"the change of mass alone": 56.6, "the change of the bonds alone": 22.5}, "other_conductivities_W_per_m_K": {"at 200 K": {"pure": 173, "with_defects": 26.3}, "at 400 K": {"pure": 71.1, "with_defects": 17.5}, "at 600 K": {"pure": 42.1, "with_defects": 13.6}, "with boundaries that limit free paths to 20 nm, at 300 K": {"pure": 8.03, "with_defects": 5.7}, "with boundaries that limit free paths to 100 nm, at 300 K": {"pure": 22.3, "with_defects": 10.6}, "with boundaries that limit free paths to 1000 nm, at 300 K": {"pure": 58.9, "with_defects": 14.8}}, "below_which_half_of_the_heat_is_carried_by_relaxation_times_at_300_K": {"frequency_THz": {"pure": 2.1}, "free_path_nm": {"pure": 770}}, "mean_scattering_rates_of_phonons_at_300_K_per_ns": {"0.5 THz": {"by_their_mass_alone": 0.0053, "in_the_pure_crystal": 0.77}, "1 THz": {"by_their_mass_alone": 0.11, "in_the_pure_crystal": 5.0}, "1.5 THz": {"by_their_mass_alone": 0.83, "in_the_pure_crystal": 3.6}, "2 THz": {"by_their_mass_alone": 6.2, "in_the_pure_crystal": 3.9}, "3 THz": {"in_the_pure_crystal": 28}, "4 THz": {"by_their_mass_alone": 17, "in_the_pure_crystal": 160}}}, "lowest_resonance": {"frequency_THz": 0.99}, "the_guest's_neighbours": [{"to": "4 P", "distance_Å": 2.66, "stretching_constant_eV_per_Å2": 4.8}], "Ga's_neighbours_in_the_pure_crystal": [{"to": "4 P", "distance_Å": 2.37, "stretching_constant_eV_per_Å2": 6.4}], "principal_stiffnesses_against_moving_that_atom_alone_eV_per_Å2": {"Sb": [9.1, 9.1, 9.1], "Ga in the pure crystal": [10.9, 10.9, 10.9]}}, "HSE06": {"mean_conductivity_at_300_K_W_per_m_K": {"pure": 113, "1e17 per cm³": 111, "1e18 per cm³": 99.5, "1e19 per cm³": 59.2, "1e20 per cm³": 20.2, "1e21 per cm³": 4.93}, "defects_per_cm3_that_lower_it_by": {"a tenth": 7.8e+17, "half": 1.1e+19}, "with_1e20_defects_per_cm3": {"fall_at_300_K_percent": 82, "added_thermal_resistivity_at_300_K_m_K_per_kW": 41, "conductivity_at_300_K_with_part_of_the_scattering_W_per_m_K": {"the change of mass alone": 60.7, "the change of the bonds alone": 22.0}, "other_conductivities_W_per_m_K": {"at 200 K": {"pure": 189, "with_defects": 24.7}, "at 400 K": {"pure": 78.3, "with_defects": 17.4}, "at 600 K": {"pure": 46.7, "with_defects": 13.7}, "with boundaries that limit free paths to 20 nm, at 300 K": {"pure": 8.41, "with_defects": 5.91}, "with boundaries that limit free paths to 100 nm, at 300 K": {"pure": 23.6, "with_defects": 11.1}, "with boundaries that limit free paths to 1000 nm, at 300 K": {"pure": 63.2, "with_defects": 15.4}}, "below_which_half_of_the_heat_is_carried_by_relaxation_times_at_300_K": {"frequency_THz": {"pure": 2.1}, "free_path_nm": {"pure": 840}}, "mean_scattering_rates_of_phonons_at_300_K_per_ns": {"0.5 THz": {"by_their_mass_alone": 0.0051, "in_the_pure_crystal": 0.75}, "1 THz": {"by_their_mass_alone": 0.1, "in_the_pure_crystal": 4.4}, "1.5 THz": {"by_their_mass_alone": 0.79, "in_the_pure_crystal": 3.4}, "2 THz": {"by_their_mass_alone": 5.8, "in_the_pure_crystal": 3.5}, "3 THz": {"by_their_mass_alone": 35, "in_the_pure_crystal": 24}, "4 THz": {"by_their_mass_alone": 17, "in_the_pure_crystal": 120}}}, "lowest_resonance": {"frequency_THz": 0.78}, "the_guest's_neighbours": [{"to": "4 P", "distance_Å": 2.63, "stretching_constant_eV_per_Å2": 5.1}], "Ga's_neighbours_in_the_pure_crystal": [{"to": "4 P", "distance_Å": 2.37, "stretching_constant_eV_per_Å2": 6.7}], "principal_stiffnesses_against_moving_that_atom_alone_eV_per_Å2": {"Sb": [9.5, 9.5, 9.5], "Ga in the pure crystal": [11.3, 11.3, 11.3]}}, "PBEsol": {"mean_conductivity_at_300_K_W_per_m_K": {"pure": 98.3, "1e17 per cm³": 96.6, "1e18 per cm³": 86.9, "1e19 per cm³": 54.9, "1e20 per cm³": 22.8, "1e21 per cm³": 7.09}, "defects_per_cm3_that_lower_it_by": {"a tenth": 8.2e+17, "half": 1.4e+19}, "with_1e20_defects_per_cm3": {"fall_at_300_K_percent": 77, "added_thermal_resistivity_at_300_K_m_K_per_kW": 34, "conductivity_at_300_K_with_part_of_the_scattering_W_per_m_K": {"the change of mass alone": 55.1, "the change of the bonds alone": 24.3}, "other_conductivities_W_per_m_K": {"at 200 K": {"pure": 168, "with_defects": 29.7}, "at 400 K": {"pure": 66.4, "with_defects": 18.8}, "at 600 K": {"pure": 38.3, "with_defects": 14.1}, "with boundaries that limit free paths to 20 nm, at 300 K": {"pure": 8.13, "with_defects": 5.75}, "with boundaries that limit free paths to 100 nm, at 300 K": {"pure": 22.0, "with_defects": 10.5}, "with boundaries that limit free paths to 1000 nm, at 300 K": {"pure": 56.3, "with_defects": 14.8}}, "below_which_half_of_the_heat_is_carried_by_relaxation_times_at_300_K": {"frequency_THz": {"pure": 2.0}, "free_path_nm": {"pure": 760}}, "mean_scattering_rates_of_phonons_at_300_K_per_ns": {"0.5 THz": {"by_their_mass_alone": 0.0064, "in_the_pure_crystal": 0.88}, "1 THz": {"by_their_mass_alone": 0.13, "in_the_pure_crystal": 3.4}, "1.5 THz": {"by_their_mass_alone": 1.2, "in_the_pure_crystal": 3.5}, "2 THz": {"by_their_mass_alone": 12, "in_the_pure_crystal": 5.6}, "3 THz": {"by_their_mass_alone": 22, "in_the_pure_crystal": 32}, "4 THz": {"by_their_mass_alone": 16}}}, "lowest_resonance": {"frequency_THz": 1.1}, "the_guest's_neighbours": [{"to": "4 P", "distance_Å": 2.63, "stretching_constant_eV_per_Å2": 5.1}], "Ga's_neighbours_in_the_pure_crystal": [{"to": "4 P", "distance_Å": 2.37, "stretching_constant_eV_per_Å2": 6.5}], "principal_stiffnesses_against_moving_that_atom_alone_eV_per_Å2": {"Sb": [8.9, 8.9, 8.9], "Ga in the pure crystal": [10.6, 10.6, 10.6]}}}, "structure": {"host": {"cell_in_Å": {"r²SCAN": {"a": 5.467}, "HSE06": {"a": 5.463}, "PBEsol": {"a": 5.474}}, "sites_in_r²SCAN": [["Ga", "4a", 0.0, 0.0, 0.0], ["P", "4c", 0.25, 0.25, 0.25]], "starting_structure": "a measured one from the Crystallography Open Database"}, "the_guest's_place_in_r²SCAN_as_fractions_of_the_cell": [0.0, 0.0, 0.0], "nearby_atoms_in_r²SCAN_in_Å_from_the_guest_with_x_along_a_and_y_in_the_plane_of_a_and_b": [["Sb", 0.0, 0.0, 0.0], ["P", 1.54, 1.54, 1.54], ["P", -1.54, -1.54, 1.54], ["P", -1.54, 1.54, -1.54], ["P", 1.54, -1.54, -1.54], ["Ga", 2.78, 2.78, 0.0], ["Ga", -2.78, -2.78, 0.0], ["Ga", -2.78, 0.0, -2.78], ["Ga", 0.0, 2.78, -2.78], ["Ga", 2.78, 0.0, 2.78], ["Ga", 0.0, -2.78, 2.78], ["Ga", 2.78, -2.78, 0.0], ["Ga", 0.0, -2.78, -2.78], ["Ga", 2.78, 0.0, -2.78], ["Ga", -2.78, 2.78, 0.0], ["Ga", -2.78, 0.0, 2.78], ["Ga", 0.0, 2.78, 2.78]]}, "notes": {"on all the methods": ["These values are for this defect alone, spread at random, with no clusters or precipitates. The higher concentrations may be far more than the crystal can dissolve.", "Spin–orbit coupling is left out.", "In r²SCAN, the added resistivity at 1e20 per cm³ changes by 0.47% without the finest mesh of wavevectors, by relaxation times, and by 2.1% if the second neighbours' own force constants come from the strain alone.", "In the small supercell, one k-point leaves a force of up to 0.37 eV/Å in r²SCAN on the structure that was relaxed with several. So the defect feels its periodic images strongly there, and the other methods' differences from r²SCAN are less sure.", "The pure crystal's own force constants and scattering rates were calculated once beforehand, in 113 core-hours, which the runs below leave out."], "on r²SCAN": ["An atom beside the defect is held so loosely that it would move by 0.21 Å (root mean square) along its softest direction at 300 K, against 0.08 Å in the pure crystal. Harmonic force constants describe that poorly, so these values are rough.", "Left free, it lost some of the symmetry of r²SCAN's structure in the small supercell, but gained only 37 meV by that. The single k-point lacks that symmetry too and is the likely cause, so it was relaxed again with the symmetry held, and that is the structure used."], "on HSE06": ["An atom beside the defect is held so loosely that it would move by 0.26 Å (root mean square) along its softest direction at 300 K, against 0.08 Å in the pure crystal. Harmonic force constants describe that poorly, so these values are rough.", "Force constants that should be equal differ from their mean by up to 0.50 eV/Å², or 4% of a host atom's stiffness, so they are rough.", "Left free, it lost some of the symmetry of r²SCAN's structure in the small supercell, but gained only 20 meV by that. The single k-point lacks that symmetry too and is the likely cause, so it was relaxed again with the symmetry held, and that is the structure used."], "on PBEsol": ["An atom beside the defect is held so loosely that it would move by 0.19 Å (root mean square) along its softest direction at 300 K, against 0.09 Å in the pure crystal. Harmonic force constants describe that poorly, so these values are rough.", "Force constants that should be equal differ from their mean by up to 0.43 eV/Å², or 3.8% of a host atom's stiffness, so they are rough.", "Relaxed with one k-point, it left r²SCAN's structure. So it was relaxed again with 4 symmetric ones, from both structures. The lower result is used, or that from r²SCAN's if they lie within 3 meV. That structure lies within 0.02 Å of r²SCAN's."]}, "run_times": ["r²SCAN relaxation in VASP, 5 runs (64 to 216 atoms): 358 to 1,587 s each on 32 vCPUs (AMD EPYC, Intel Xeon).", "r²SCAN relaxation in VASP (64 atoms): 68 s on 16 vCPUs (AMD EPYC).", "r²SCAN force constants in VASP, 3 runs (64 atoms): 186 to 2,570 s each on 16 vCPUs (AMD EPYC, Intel Xeon).", "the change in the force constants, and the supercell's stability, 8 runs: 1 to 2 s each on 4 vCPUs (AMD EPYC, Intel Xeon).", "r²SCAN force constants in VASP, 2 runs (216 atoms): 581 to 1,280 s each on 32 vCPUs (AMD EPYC, Intel Xeon).", "the T-matrix, and the Boltzmann equation in phono3py, 3 runs: 386 to 479 s each on 16 vCPUs (AMD EPYC, Intel Xeon).", "the scattering's phase shifts, for any resonances, 3 runs: 75 to 94 s each on 16 vCPUs (AMD EPYC).", "HSE06 relaxation in VASP, 3 runs (64 atoms): 242 to 1,531 s each on 16 vCPUs (AMD EPYC).", "HSE06 force constants in VASP, 2 runs (64 atoms): 1,026 to 1,799 s each on 16 vCPUs (AMD EPYC).", "PBEsol relaxation in VASP, 4 runs (64 atoms): 28 to 372 s each on 16 vCPUs (AMD EPYC, Intel Xeon).", "PBEsol force constants in VASP, 3 runs (64 atoms): 189 to 337 s each on 16 vCPUs (AMD EPYC, Intel Xeon).", "PBEsol relaxation in VASP, 2 runs (64 atoms): 145 to 473 s each on 32 vCPUs (Intel Xeon)."]}